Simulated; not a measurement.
{"formula": "Ca2Mo3O8", "space_group": "P-1", "property": "magnetic ground state among collinear orders", "method": {"name": "r²SCAN+U (U = 2.7 eV on Mo)", "program": "dft", "known_error": "On oxides and halides with a U in our tests, it told rightly whether a magnet has a net moment or is an antiferromagnet in 158 of 184, missed measured ordered moments by 0.3 μB on average, and gave an order to 10 of 11 that really have none. Its competing phases and elements may have used one too. Put on one zero, their energies agreed within 0.13 meV per atom in nine of ten, but about one magnetic run in fifty ended in another state."}, "notes": ["The moments are spins alone, and a site's is that within a sphere whose radius is about 0.4 of its atom's shortest bond. That holds only a third to three quarters of a 4d or 5d ion's spin.", "A label such as Mo1 counts that element's sites, in the structure's order.", "The gap in r²SCAN+U may be too narrow, but a U on Mo or W can also open a gap in a crystal that is really a metal.", "With a U, an order of the d orbitals can distort a crystal far more than it really does."], "caution": "Some of these results are doubtful; see the notes after them.", "structure": {"cell": {"a": 5.213, "b": 6.393, "c": 6.441, "alpha": 119.61, "beta": 107.75, "gamma": 90.31}, "sites": [["Ca", "2i", 0.1584, 0.7231, 0.4442], ["Mo", "1a", 0, 0, 0], ["Mo", "2i", 0.4926, 0.2627, 0.0075], ["O", "2i", 0.0988, 0.1048, 0.7779], ["O", "2i", 0.0991, 0.6765, 0.7897], ["O", "2i", 0.424, 0.0933, 0.2051], ["O", "2i", 0.438, 0.5913, 0.202]], "relaxed_in": "r²SCAN+U (U = 2.7 eV on Mo)", "starting_structure": "a calculated one from the Open Quantum Materials Database"}, "values": {"magnetic_order": "ferrimagnetic", "kind_of_order_is_decided_in_this_method": false, "net_moment_μB_per_formula_unit": 2.0, "magnetisation_T": 0.13, "site_moments_μB": {"Mo1": -1.08, "Mo2": 1.03}, "list_of_orders": [{"order": "spins opposed in all of the Mo1–Mo2 pairs at 3.04 Å, none of the Mo2–Mo2 pairs at 3.08 Å, all of the Mo1–Mo2 pairs at 3.14 Å and none at 5.46 Å", "energy_meV_per_magnetic_atom": 0.0}, {"order": "the ground state's order (spins opposed in all of the Mo1–Mo2 pairs at 3.04 Å, none of the Mo2–Mo2 pairs at 3.08 Å, all of the Mo1–Mo2 pairs at 3.14 Å and all at 5.46 Å)", "energy_meV_per_magnetic_atom": 0}, {"order": "spins opposed in all of the Mo1–Mo2 pairs at 3.04 Å, none of the Mo2–Mo2 pairs at 3.08 Å, none of the Mo1–Mo2 pairs at 3.14 Å and none at 5.46 Å", "energy_meV_per_magnetic_atom": 3.6}]}, "ground_state": {"method": "r²SCAN+U", "program": "dft", "energy_above_hull_meV_per_atom": 46}, "notes_on_the_results": {"notes": ["By their coarse meshes of k-points, the list's energies can be several meV off.", "The crystal's relaxation began in space group Cm with 13 atoms in the primitive cell, and didn't keep that symmetry.", "Learned potentials relaxed some other structures of this formula and put them higher, and DFT didn't calculate them, so one may still be lower.", "The magnetic order is undecided, since the lowest states are too close to rank with confidence. One of them has opposed spins and no net moment, and the values are for another. Spins are opposed in all of the Mo1–Mo2 pairs at 3.04 Å and in none of the Mo2–Mo2 pairs at 3.08 Å.", "This is the lowest state found from 18 collinear starts. The list's distances and energies, per Mo, are from rougher runs with fewer k-points, on the structure relaxed from parallel spins. Some spins of a parallel start turned over by themselves, so there is no relaxed parallel state to compare with. The list leaves out further states, from +3.7 up.", "The electrons with a U may settle in several states, and this is the lowest that a search found in this cell. The orbitals with a U have less symmetry than the starting structure, and the atoms were free to follow.", "A U works against bonds between atoms of Mo or W, and favours moments in their place: in our tests with r²SCAN, it removed the pairs of MoO₂'s measured structure, and took the real La₂Mo₂O₇ from 9 to 67 meV per atom above the hull. Here such atoms have moments and lie near enough to bond, so those moments, the structure and any gap may be false, and the crystal may seem more stable than it is."]}}